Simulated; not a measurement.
{"formula": "BaCoSbO5", "space_group": "C2/c", "property": "Mössbauer parameters", "of": {"nucleus": "121Sb"}, "method": {"name": "r²SCAN", "program": "dft", "known_error": "In our tests its isomer shifts missed 16 measured ones by 0.5 mm/s on average, and its quadrupole couplings missed 83 measured ones of various elements, three of them Sb's, by 10% in the median."}, "notes": ["The parameters are for atoms at rest. Velocities are for the γ ray of 37.13 keV. They are calculated without the U, on the structure and in the magnetic order that r²SCAN+U gave. The coupling is eQVzz, for the ground level's tabulated quadrupole moment Q of −543 mb (Stone, IAEA, INDC(NDS)-0833, 2021).", "The hyperfine field rests on the calculated magnetic order, leaves out its orbital and dipolar parts, and isn't given as a value. At Sb in Pd₂MnSb it was 15% too large (Phys. Rev. C 13, OSTI 7362589).", "The isomer shift is against InSb, from the density at the nucleus by a straight line that is fitted to the measured shifts of 16 sites. In our tests that line put InSb itself at +0.47 mm/s, and not at zero. How well it ranks similar crystals hasn't been tested.", "Spin–orbit coupling is left out, which can move the gradients at and beside Sb. In our tests it moved some heavy elements' by next to nothing, and Bi's in Bi₂Se₃ by over half.", "The gradients are those of the magnetic state, whose order, uneven filling of the orbitals or slight distortion can give a site a gradient or an asymmetry that the structure's symmetry forbids.", "The remaining notes are on the crystal's structure and ground state.", "In our tests on oxides, the gap in r²SCAN with a U missed measured ones by 0.5 eV on average, and was about as often too wide as too narrow.", "r²SCAN+U can choose the wrong magnetic order, or give one to a crystal that really has none."], "caution": "The crystal's structure or ground state is in some doubt; see the notes after the results.", "values": {"sites": {"Sb": {"isomer_shift_mm_per_s": 7.93, "quadrupole_coupling_mm_per_s": -3.08, "Vzz_1e21_V_per_m2": 7.01, "asymmetry": 0.47, "Vzz_axis": "at 79° to its shortest bond (to O)", "contact_hyperfine_field_T": null}}}, "structure": {"cell": {"a": 6.879, "b": 9.625, "c": 7.419, "beta": 111.55}, "sites": [["Ba", "4e", 0, 0.3358, 0.25], ["Co", "4e", 0, 0.6866, 0.25], ["Sb", "4a", 0, 0, 0], ["O", "4e", 0, 0.0643, 0.25], ["O", "8f", 0.088, 0.1909, 0.5964], ["O", "8f", 0.1975, 0.4331, 0.9192]], "relaxed_in": "r²SCAN+U (U = 2.3 eV on Co)", "starting_structure": "a calculated one from the Alexandria database"}, "ground_state": {"method": "r²SCAN+U", "program": "dft", "energy_above_hull_meV_per_atom": 75, "magnetic_order": "antiferromagnetic"}, "notes_on_the_results": {"notes": ["At Sb the calculation gives a contact hyperfine field of size 6.7 T.", "By Löwdin's projections, Sb's valence shell holds 0.97 s and 1.75 p electrons, of which the p orbital along the axis of Vzz holds 0.58 electrons, and the two across it 0.58 each on average. These counts move charge from anions to cations, so they compare only between sites with like neighbours, and to about 0.03 electron. In our tests an imbalance of under 0.2 electron followed the gradient poorly. In a few test crystals an s electron was worth about −19 mm/s of shift, and a p electron +1.", "The remaining notes are on the crystal's structure and ground state.", "The electrons with a U may settle in several states, and this is the lowest that a search found in this cell."]}, "run_times": {"this_property": ["r²SCAN single point, 3 runs (32 atoms, spin-polarised): from 33 s (24 k-points) to 1.7 min (90 k-points) on 16 vCPUs (AMD EPYC), summing to 3.9 min.", "r²SCAN single point with electric field gradients (32 atoms, 90 k-points, spin-polarised): 80 s on 16 vCPUs (AMD EPYC).", "Together these used 83 vCPU-minutes."]}}